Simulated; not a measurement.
{"formula": "Sr5Rh2Zn5", "space_group": "C2/m", "property": "plasma frequency and Fermi velocity", "method": {"name": "r²SCAN", "program": "The DFT code and BoltzTraP2 26.3.1", "known_error": "In our tests on 28 metals, its plasma frequencies missed the measured ones by 13% in the median and were mostly too high, most of all in the magnets Fe and FeSn, at 1.7 and 2.6 times the measured."}, "notes": ["BoltzTraP2 interpolated the bands from 3989 irreducible k-points. The sums over the Fermi surface are at 300 K, without spin–orbit coupling. The plasma frequency is Drude's, unscreened. All electrons are taken to have one mean free path λ, which isn't calculated. Correlations that make electrons heavier are left out."], "structure": {"cell": {"a": 16.401, "b": 4.258, "c": 12.076, "beta": 129.5}, "sites": [["Sr", "2a", 0, 0, 0], ["Sr", "4i", 0.3035, 0, 0.4212], ["Sr", "4i", 0.3835, 0, 0.1839], ["Rh", "4i", 0.3885, 0, 0.7413], ["Zn", "2c", 0, 0, 0.5], ["Zn", "4i", 0.0691, 0, 0.3201], ["Zn", "4i", 0.2948, 0, 0.8403]], "relaxed_in": "r²SCAN", "starting_structure": "a calculated one from the Alexandria database"}, "values": {"plasma_frequency_eV": 2.97, "rms_fermi_velocity_1e5_m_per_s": 4.2, "resistivity_times_mean_free_path_1e-16_ohm_m2": 27.0, "lowest_plasma_frequency_eV": 2.19, "highest_plasma_frequency_eV": 3.49, "resistivity_times_mean_free_path_along_best_axis_1e-16_ohm_m2": 22.1, "resistivity_times_mean_free_path_along_worst_axis_1e-16_ohm_m2": 41.5}, "ground_state": {"method": "r²SCAN", "program": "dft", "energy_above_hull_meV_per_atom": 48, "magnetic_order": "none"}, "notes_on_the_results": {"notes": ["The plasma frequency is 3.49 eV at 3° from the normal to the bc plane, 3.07 along b and 2.19 at 3° from c, with a root mean square of 2.97. On their own k-mesh, these sums have 0.52 states per eV and atom at the Fermi level.", "The resistivity times λ is 22.1 × 10⁻¹⁶ Ω m² at 5° from the normal to the bc plane, 24.0 along b and 41.5 at 5° from c, with a harmonic mean of 27.0."]}, "run_times": {"this_property": ["r²SCAN single point with band energies, 11 runs (12 atoms, 135 k-points): from 13 s (bands at 69 k-points) to 62 s (bands at 1,330 k-points) on 16 vCPUs (AMD EPYC), summing to 7.5 min.", "BoltzTraP2, band interpolation and Boltzmann transport, 4 runs (12 atoms, 7 bands): from 3 s (69 irreducible k-points) to 8 s (1,334 irreducible k-points) on 4 vCPUs (Intel Xeon), summing to 19 s.", "BoltzTraP2, band interpolation and Boltzmann transport (12 atoms, 7 bands, 3,989 irreducible k-points): 54 s on 32 vCPUs (AMD EPYC).", "Together these used 2.5 vCPU-hours."]}}